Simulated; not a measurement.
{"step": "cyclo[CH(SiH)CHCHCHCH]* → cyclo[CH(Si)CHCHCHCH]* + H*", "face": "NiSi(010)", "about": "Part of a network of reactions for the thermal atomic layer deposition of NiSi on itself. The slab was cut from the crystal at rev-vdW-DF2's lattice (a = 5.156, b = 3.364, c = 5.600 Å), and is 6.7 Å thick, with its lowest 40% of atoms held and Ni and Si outermost. In rev-vdW-DF2 its surface energy is 16% above that of the lowest face that was tried, (111), at chemical potentials midway between those of the film's equilibria with its two neighbouring solids. In rev-vdW-DF2's tests of this slab with Cl, CO and an adatom, a finer k-mesh than the energies' moved an energy of adsorption by up to 0.01 eV (0.9%), a wider cell (where the site was the same) by 0.05 eV (3.9%), and more held layers by 0.03 eV (2.3%), where the percentages are of those energies' mean size. Large adsorbates in the wide cell also shift the top atoms sideways, by up to 0.5 Å, which those tests don't cover. ", "method": "Plane-wave PAW DFT in our DFT code. rev-vdW-DF2 made the structures and vibrations, from starts that learned potentials proposed, and r²SCAN+rVV10, optB88-vdW and RPBE are single points on those structures. optB88-vdW is close kin to rev-vdW-DF2, so their agreement shows little, and RPBE has no dispersion, so it binds large fragments too weakly. A star marks what is adsorbed. Each fragment is alone in its cell on a clean face, where a film that grows is crowded and rough. Energies are electronic, with no zero-point energy unless they say so. The slab is Ni40Si40, with its lowest 32 atoms held, in a cell of 1.16 nm² by 22.5 Å, with a dipole correction. Its k-mesh is 2×2 shifted for structures and 3×3 shifted for energies, which are extrapolated from a Gaussian smearing of 0.2 eV. Each energy had a search for lower electronic states. rev-vdW-DF2's also tested for a magnet, and the other methods have spin only where it found one. Wavenumbers are with the slab held still, so by the reduced mass the stretch of a bond to one of its atoms is too low, by up to about half where that atom is much the lighter. Reactants and products are each at their lowest found, and apart, from runs that aren't among those timed here. Atoms count as bonded within 1.22 times the sum of their covalent radii plus 0.1 Å, and hollows of different stacking aren't told apart.", "search": "The learned potential PET-MAD began 18 scans and 40 guesses with the bonds half made, and refined the lowest, which it also tried at 24 other places. Another learned potential climbed from 32 copies of the lowest tops. DFT tried 2 of the lowest paths, and a lower one may exist. Moves between sites and conformers are taken to be faster than the step. One calculator jumped between all these structures, which is the likely cause of any warning on its trajectory's energy.", "known_errors": ["Against 15 barriers of small molecules on Ru, Rh, Ir and NiAl, derived from measurements (three are those of functionals that match molecular beams, one of them RPBE), the mean absolute error was 0.41 eV (46% of the mean size) in rev-vdW-DF2, 0.50 (55%) in r²SCAN+rVV10, 0.35 (39%) in optB88-vdW and 0.16 (18%) in RPBE. On average rev-vdW-DF2 put the 7 from the gas 0.56 eV (77%) too low, the 5 splittings on the surface 0.29 eV (31%) too low and the 3 recombinations 0.28 eV (22%) too high. In rev-vdW-DF2, 29 differences between them of over 0.2 eV (0.87 on average) were 58% off, and 86% had the right sign. So rev-vdW-DF2 missed our pass mark (0.2 eV and 25%, with differences under 50% off and 85% right in sign). RPBE met it. Trends between faces are barely tested. No measured case had a halogen, a precursor or a large ligand, or was on Mo or a silicide.", "A random 162 steps were searched again on PET-MAD alone, about three times as hard and from another seed. In rev-vdW-DF2 its top was over 0.1 eV lower (about 14% of a typical barrier) in 24, and that much higher in 11. Only 10 of the lower ones were converged saddles that lead to the products, and those were at most 0.5 eV lower.", "As a test of the program alone, VASP made r²SCAN+rVV10 single points on the same structures for 1099 steps of smaller fragments without spin. Its barriers differed from our DFT code's by a mean 0.004 eV (0.6% of their mean size), and by at most 0.03."], "outcome": "The top is a saddle that was converged on DFT's forces, with a negative curvature along its mode. DFT relaxations from its two sides gave the structures before and after it. Those could stop at 0.05 eV/Å, so either may be a shelf and no true minimum.", "top_above_the_reactants_eV": {"r²SCAN+rVV10": 0.67, "optB88-vdW": 0.71, "RPBE": 0.64}, "reaction_energy_eV": {"rev-vdW-DF2": -0.01, "r²SCAN+rVV10": -0.08, "optB88-vdW": 0.05, "RPBE": 0.06, "range": "0.14 eV, of values near zero (0.13 eV without RPBE)", "signs": "differ"}, "rates": {"about": "By transition-state theory, at kT/h over the highest in free energy of the top and the two sides, with no tunnelling, diffusion or count of equivalent paths. Where two fragments meet, a constant is per site, and is to be multiplied by both coverages. The adsorbate's atoms vibrate harmonically on a rigid slab, with imaginary modes and those under 50 cm⁻¹ raised to that, which understates the entropy of what is loosely bound.", "°C": [200, 300, 400], "forward": {"rev-vdW-DF2_zero_point_change_to_the_top_eV": -0.11, "rev-vdW-DF2_prefactor_over_the_top_at_300_°C_per_s": "1.2e+13", "log10_rate_constant_per_s": {"rev-vdW-DF2": [7.4, 8.5, 9.2], "r²SCAN+rVV10": [7.0, 8.1, 8.9], "optB88-vdW": [6.6, 7.8, 8.6], "RPBE": [7.3, 8.4, 9.1], "range": [0.8, 0.7, 0.6], "range_without_RPBE": [0.8, 0.7, 0.6]}}, "backward": {"rev-vdW-DF2_zero_point_change_to_the_top_eV": -0.09, "rev-vdW-DF2_prefactor_over_the_top_at_300_°C_per_s": "1.1e+13", "log10_rate_constant_per_s": {"rev-vdW-DF2": [7.1, 8.2, 9.0], "r²SCAN+rVV10": [5.9, 7.2, 8.1], "optB88-vdW": [6.9, 8.0, 8.8], "RPBE": [7.8, 8.7, 9.4], "range": [1.9, 1.5, 1.3], "range_without_RPBE": [1.2, 1.0, 0.9]}}}, "in_rev-vdW-DF2": {"apart": {"cyclo[CH(SiH)CHCHCHCH]*": "Si to 1 Ni and 2 Si; C to 1 Si (×2); C to 1 Ni (×2)", "H*": "H to 1 Si", "cyclo[CH(Si)CHCHCHCH]*": "Si to 2 Ni and 2 Si; C to 1 Ni (×2); C to 1 Si (×2)"}, "along_the_path": {"before": {"eV_against_the_top_on_the_structures_mesh": -0.62, "parting_Si1–H2_Å": 1.5, "bonded": "Si to 1 Ni and 2 Si; C to 1 Si (×2); C to 1 Ni (×2)"}, "top": {"eV_against_the_top_on_the_structures_mesh": 0.0, "parting_Si1–H2_Å": 1.77, "bonded": "Si to 2 Ni and 2 Si; H to 1 Si; C to 1 Si (×2); C to 1 Ni"}, "after": {"eV_against_the_top_on_the_structures_mesh": -0.57, "parting_Si1–H2_Å": 3.2, "bonded": "Si to 2 Ni and 2 Si; H to 1 Si; C to 1 Si (×2); C to 1 Ni (×2)"}}, "at_the_top": {"bonds_to_the_slab_Å": {"Si1–Ni(s)": [2.3, 2.76], "Si1–Si(s)": [2.31, 2.64], "H2–Si(s)": [1.85], "C5–Si(s)": [1.93], "C7–Si(s)": [1.94], "C9–Ni(s)": [2.17]}, "own_bonds_Å": {"Si1–H2": 1.77, "Si1–C3": 2.01, "C3–C5": 1.56, "C5–C7": 1.55, "C7–C9": 1.52, "C3–C11": 1.5, "C9–C11": 1.38}, "bader_charge_e": -1.16, "bader_charges_e": {"Si1": 0.94, "C3": -0.53, "C5": -0.6, "C7": -0.56, "C9": -0.13, "C11": -0.07}, "work_function_eV": {"clean": 5.01, "with_it": 4.27}, "d_band_centre_of_the_bonded_atoms_when_clean_eV": -1.94, "largest_move_of_a_slab_atom_Å": 0.34, "wavenumbers_cm-1": "776i 121 155 210 243 273 331 343 388 457 593 627 658 701 734 751 852 867 878 958 966 973 987 1006 1055 1082 1131 1195 1206 1291 1441 2872 2957 2976 3064 3094", "structure_Å": "Si1 0.00 0.00 1.20; H2 -0.11 1.76 1.37; C3 0.76 -1.51 2.29; H4 0.52 -1.27 3.34; C5 0.05 -2.82 1.81; H6 -0.83 -3.05 2.43; C7 1.10 -3.96 1.84; H8 0.86 -4.77 2.55; C9 2.40 -3.24 2.14; H10 3.30 -3.76 2.46; C11 2.22 -1.87 2.23; H12 3.00 -1.18 2.53; Ni(s) 0.28 -0.48 -1.50; Si(s) 1.83 0.59 -0.08; Si(s) -0.65 -2.30 0.10; Ni(s) -1.93 -0.38 0.00; Si(s) -0.50 3.01 0.07; Si(s) 1.62 -4.55 0.06; Ni(s) 3.20 -2.78 0.16"}}, "run_times": ["a search for a fragment's poses with the learned potential PET-MAD (92 atoms): 654 s on 16 vCPUs (AMD EPYC).", "a search for a step's saddles with the learned potential PET-MAD (92 atoms): 1,085 s on 16 vCPUs (AMD EPYC).", "rev-vdW-DF2 search for a saddle and its ends in our DFT code, with the learned potential PET-MAD choosing the steps (92 atoms): 625 s on 16 vCPUs (AMD EPYC).", "rev-vdW-DF2 relaxation of a slab in our DFT code (80 atoms): 40 s on 16 vCPUs (Intel Xeon).", "rev-vdW-DF2 single point on a slab in our DFT code, with a search for lower electronic states, 3 runs (80 to 92 atoms): 25 to 868 s each on 16 vCPUs (AMD EPYC, Intel Xeon).", "r²SCAN+rVV10 single point on a slab in our DFT code, with a search for lower electronic states, 2 runs (80 to 92 atoms): 195 to 243 s each on 16 vCPUs (AMD EPYC, Intel Xeon).", "optB88-vdW single point on a slab in our DFT code, with a search for lower electronic states, 2 runs (80 to 92 atoms): 48 to 69 s each on 16 vCPUs (AMD EPYC, Intel Xeon).", "RPBE single point on a slab in our DFT code, with a search for lower electronic states, 2 runs (80 to 92 atoms): 28 to 102 s each on 16 vCPUs (AMD EPYC, Intel Xeon).", "searches for saddles and their ends with a learned potential, and not DFT (92 atoms): 26 s on one shared H100.", "rev-vdW-DF2 force constants of an adsorbate by finite differences in our DFT code, 2 runs (92 atoms): 587 to 888 s each on 16 vCPUs (AMD EPYC, Intel Xeon)."]}